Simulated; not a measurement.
{"formula": "Ba2La2Si4O13", "space_group": "P-1", "property": "refractive index and optical absorption", "method": {"name": "r²SCAN by independent particles, moved to HSE06's gap, without excitons, local fields, phonons or spin–orbit coupling", "program": "dft", "known_error": "In our tests on 54 crystals with direct gaps over 1.2 eV, it missed the refractive index measured below the gap by 3% on average, while Abbe numbers were about a quarter too high, and absorption near the edge was often only half the measured."}, "notes": ["r²SCAN misplaces the f levels of La, so the transitions from or to them are unreliable.", "The onsets share the error of HSE06's gap. In our tests on 19 crystals other than halides to which it gave over 6 eV, HSE06 missed the measured gap, mostly an edge of absorption, by 0.65 eV on average, and was usually too narrow.", "Coordinates of k are in the reciprocal axes of the conventional cell.", "The remaining notes are on the crystal's structure and ground state.", "The gap in r²SCAN is typically 20 to 30% too narrow, by our tests."], "structure": {"cell": {"a": 6.737, "b": 8.986, "c": 10.232, "alpha": 86.69, "beta": 73.51, "gamma": 86.55}, "sites": [["Ba", "2i", 0.2231, 0.3326, 0.0573], ["Ba", "2i", 0.2442, 0.172, 0.4222], ["La", "2i", 0.1883, 0.8906, 0.1039], ["La", "2i", 0.3087, 0.6218, 0.3989], ["Si", "2i", 0.1118, 0.4316, 0.6753], ["Si", "2i", 0.1986, 0.8773, 0.6563], ["Si", "2i", 0.3214, 0.6138, 0.8221], ["Si", "2i", 0.3933, 0.0599, 0.8129], ["O", "2i", 0.0164, 0.43, 0.3771], ["O", "2i", 0.0247, 0.7151, 0.2982], ["O", "2i", 0.0277, 0.1092, 0.2387], ["O", "2i", 0.1597, 0.4807, 0.8169], ["O", "2i", 0.1717, 0.0885, 0.9255], ["O", "2i", 0.193, 0.8739, 0.5009], ["O", "2i", 0.2094, 0.6818, 0.9666], ["O", "2i", 0.3341, 0.4021, 0.5621], ["O", "2i", 0.3314, 0.726, 0.6871], ["O", "2i", 0.3468, 0.0152, 0.6679], ["O", "2i", 0.4489, 0.4567, 0.1999], ["O", "2i", 0.4749, 0.0762, 0.1344], ["O", "2i", 0.4726, 0.7927, 0.2081]], "relaxed_in": "r²SCAN", "starting_structure": "a guess, made by putting other elements into another crystal's structure, and relaxing or resizing it with learned potentials"}, "values": {"refractive_index_at_long_wavelengths": 1.75, "electronic_permittivity": 3.05, "refractive_index_at_589_nm": 1.77, "birefringence_at_long_wavelengths": 0.005, "birefringence_at_589_nm": 0.005, "abbe_number": 62, "onset_of_direct_absorption_at_1_per_μm_eV": 7.02, "onset_above_band_gap_eV": 0.12, "onset_of_direct_absorption_at_10_per_μm_eV": 7.28, "direct_absorption_at_589_nm_per_μm": 0, "efficiency_of_an_ideal_solar_cell_0.5_μm_thick_by_direct_absorption_percent": 0.0}, "ground_state": {"method": "r²SCAN", "program": "dft", "energy_above_hull_meV_per_atom": 0, "magnetic_order": "none"}, "notes_on_the_results": {"notes": ["Every transition is moved up by 1.26 eV, which makes the least direct gap 6.93 eV, as in HSE06. The band gap in HSE06 is 6.91 eV, and without phonons nothing is absorbed between the two.", "The transition across r²SCAN's least direct gap, at a point near k = (0.33, 0, −0.17), is forbidden or nearly so: its Kane energy 2|p|²/m is under 0.01 eV. The first transition at that point whose mean Kane energy is 1 eV or more lies 1.60 eV higher.", "The polarisations' onsets lie close together: their spread, from where one reaches 1 per μm to where all do, is 0.05 eV.", "Up to 14 eV, the mean ε₂, smoothed by 0.1 eV, has a peak of 4.0 at 10.0 eV."]}, "run_times": {"this_property": ["HSE06 single point with band energies (42 atoms, 12 k-points, bands at 8 k-points): 52 s on 16 vCPUs (AMD EPYC).", "r²SCAN single point with independent-particle optics (42 atoms, 32 k-points, 339 bands, k·p interpolation between the k-points): 70 s on 16 vCPUs (AMD EPYC).", "r²SCAN single point with independent-particle optics (42 atoms, 32 k-points, 1 k-point for the optics, 155 empty bands): 38 s on 16 vCPUs (AMD EPYC).", "Together these used 43 vCPU-minutes."]}}